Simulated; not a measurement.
{"step": "AlH3(N(CH3)3)* → AlH2(N(CH3)3)* + H*", "face": "η₂-CuAl(001)", "about": "Part of a network of reactions for the thermal atomic layer deposition of CuAl on itself. The slab was cut from the crystal at rev-vdW-DF2's lattice (a = 12.064, b = 4.085, c = 6.914 Å), and is 11.3 Å thick, with its lowest 70% of atoms held and Al and Cu outermost. That cell is monoclinic, with β = 124.9°. In rev-vdW-DF2 it had the lowest surface energy of 43 endings of 6 low-index faces that aren't polar, each in its smallest cell, at chemical potentials midway between those of the film's equilibria with its two neighbouring solids. In rev-vdW-DF2's tests of this slab with Cl, CO and an adatom, a finer k-mesh than the energies' moved an energy of adsorption by up to 0.02 eV (1.6%), a wider cell (where the site was the same) by 0.01 eV (1.1%), and more held layers by 0.05 eV (3.6%), where the percentages are of those energies' mean size. The film is taken to be this form of the crystal, though it may grow in another, or be amorphous.", "method": "Plane-wave PAW DFT in our DFT code. rev-vdW-DF2 made the structures and vibrations, from starts that learned potentials proposed, and r²SCAN+rVV10, optB88-vdW and RPBE are single points on those structures. optB88-vdW is close kin to rev-vdW-DF2, so their agreement shows little, and RPBE has no dispersion, so it binds large fragments too weakly. A star marks what is adsorbed. Each fragment is alone in its cell on a clean face, where a film that grows is crowded and rough. Energies are electronic, with no zero-point energy unless they say so. The slab is Al60Cu55, with its lowest 80 atoms held, in a cell of 1.23 nm² by 30 Å, with a dipole correction. Its k-mesh is 2×2 shifted for structures and 3×3 shifted for energies, which are extrapolated from a Gaussian smearing of 0.2 eV. Each energy had a search for lower electronic states. rev-vdW-DF2's also tested for a magnet, and the other methods have spin only where it found one. Wavenumbers are with the slab held still, so by the reduced mass the stretch of a bond to one of its atoms is too low, by up to about half where that atom is much the lighter. Reactants and products are each at their lowest found, and apart, from runs that aren't among those timed here. For a metal complex that any cycle doses, a whole silane, H2, O2, O3 and N2O, that is only among the forms in which it lands from the gas. Free molecules and solids were relaxed in rev-vdW-DF2 too, in cells and meshes of their own, and each method has one cutoff for them and the slab. Atoms count as bonded within 1.22 times the sum of their covalent radii plus 0.1 Å, and hollows of different stacking aren't told apart.", "search": "The learned potential PET-MAD began 18 scans and 40 guesses with the bonds half made, and refined the lowest, which it also tried at 24 other places. Another learned potential climbed from 32 copies of the lowest tops. DFT tried 4 of the lowest paths, and a lower one may exist. Moves between sites and conformers are taken to be faster than the step. One calculator jumped between all these structures, which is the likely cause of any warning on its trajectory's energy.", "known_errors": ["Against 15 barriers of small molecules on Ru, Rh, Ir and NiAl, derived from measurements (three are those of functionals that match molecular beams, one of them RPBE), the mean absolute error was 0.41 eV (46% of the mean size) in rev-vdW-DF2, 0.50 (55%) in r²SCAN+rVV10, 0.35 (39%) in optB88-vdW and 0.16 (18%) in RPBE. On average rev-vdW-DF2 put the 7 from the gas 0.56 eV (77%) too low, the 5 splittings on the surface 0.29 eV (31%) too low and the 3 recombinations 0.28 eV (22%) too high. In rev-vdW-DF2, 29 differences between them of over 0.2 eV (0.87 on average) were 58% off, and 86% had the right sign. So rev-vdW-DF2 missed our pass mark (0.2 eV and 25%, with differences under 50% off and 85% right in sign). RPBE met it. Trends between faces are barely tested. No measured case had a halogen, a precursor or a large ligand, or was on Mo or a silicide.", "In all 26 whole reactions that were checked against tabulated enthalpies (of metal halides, carbonyls and RuO₄), all four methods put the way from the gaseous precursor to the film too far uphill, by a mean 1.6 to 1.9 eV a molecule (47% to 57% of the mean size). Their spread doesn't show this error, and how it's shared among the steps is unknown.", "A random 162 steps were searched again on PET-MAD alone, about three times as hard and from another seed. In rev-vdW-DF2 its top was over 0.1 eV lower (about 14% of a typical barrier) in 24, and that much higher in 11. Only 10 of the lower ones were converged saddles that lead to the products, and those were at most 0.5 eV lower.", "As a test of the program alone, VASP made r²SCAN+rVV10 single points on the same structures for 1099 steps of smaller fragments without spin. Its barriers differed from our DFT code's by a mean 0.004 eV (0.6% of their mean size), and by at most 0.03."], "outcome": "The top is a saddle that was converged on DFT's forces, with a negative curvature along its mode. DFT relaxations from its two sides gave the structures before and after it. Those could stop at 0.05 eV/Å, so either may be a shelf and no true minimum.", "top_above_the_reactants_eV": {"rev-vdW-DF2": 0.64, "r²SCAN+rVV10": 0.73, "optB88-vdW": 0.67, "RPBE": 0.65, "range": "0.09 eV, 13% of their mean size (0.09 eV without RPBE)"}, "top_above_the_free_molecule_eV": {"rev-vdW-DF2": -1.54, "r²SCAN+rVV10": -1.75, "optB88-vdW": -1.5, "RPBE": -0.65, "range": "1.10 eV, 81% of their mean size (0.25 eV without RPBE)", "signs": "agree"}, "reaction_energy_eV": {"rev-vdW-DF2": 0.26, "r²SCAN+rVV10": 0.43, "optB88-vdW": 0.2, "RPBE": 0.23, "range": "0.23 eV, 82% of their mean size (0.23 eV without RPBE)", "signs": "agree"}, "rates": {"about": "By transition-state theory, at kT/h over the highest in free energy of the top and the two sides, with no tunnelling, diffusion or count of equivalent paths. Where two fragments meet, a constant is per site, and is to be multiplied by both coverages. The adsorbate's atoms vibrate harmonically on a rigid slab, with imaginary modes and those under 50 cm⁻¹ raised to that, which understates the entropy of what is loosely bound.", "°C": [200, 300, 400], "forward": {"rev-vdW-DF2_zero_point_change_to_the_top_eV": -0.07, "rev-vdW-DF2_prefactor_over_the_top_at_300_°C_per_s": "1.1e+13", "log10_rate_constant_per_s": {"rev-vdW-DF2": [7.0, 8.1, 8.9], "r²SCAN+rVV10": [6.0, 7.3, 8.2], "optB88-vdW": [6.6, 7.8, 8.7], "RPBE": [6.9, 8.0, 8.8], "range": [1.0, 0.8, 0.7], "range_without_RPBE": [1.0, 0.8, 0.7]}}, "backward": {"rev-vdW-DF2_zero_point_change_to_the_top_eV": -0.03, "rev-vdW-DF2_prefactor_over_the_top_at_300_°C_per_s": "6.1e+12", "log10_rate_constant_per_s": {"rev-vdW-DF2": [9.1, 9.7, 10.2], "r²SCAN+rVV10": [9.9, 10.4, 10.8], "optB88-vdW": [8.1, 9.0, 9.6], "RPBE": [8.7, 9.4, 9.9], "range": [1.8, 1.4, 1.2], "range_without_RPBE": [1.8, 1.4, 1.2]}}, "from_the_gas": {"about": "Of an ideal gas that is trapped at every collision, and then either leaves or takes this step, on 15 sites a nm².", "collisions_per_site_and_s_at_10_Pa": [8600.0, 7800.0, 7200.0], "log10_chance_per_collision": {"rev-vdW-DF2": [0.0, 0.0, 0.0], "r²SCAN+rVV10": [0.0, 0.0, 0.0], "optB88-vdW": [0.0, 0.0, 0.0], "RPBE": [0.0, -0.1, -0.3], "range": [0.0, 0.1, 0.3], "range_without_RPBE": [0.0, 0.0, 0.0]}}}, "in_rev-vdW-DF2": {"apart": {"AlH3(N(CH3)3)*": "Al to 3 Al and 2 Cu; H to 1 Al (×3)", "AlH2(N(CH3)3)*": "Al to 3 Al and 2 Cu; H to 1 Al (×2)", "H*": "H to 1 Al"}, "along_the_path": {"before": {"eV_against_the_top_on_the_structures_mesh": -0.31, "parting_Al1–H16_Å": 1.79, "bonded": "Al to 3 Al and 2 Cu; H to 1 Al (×2); H to 1 Cu"}, "top": {"eV_against_the_top_on_the_structures_mesh": 0.0, "parting_Al1–H16_Å": 2.69, "bonded": "Al to 3 Al and 2 Cu; H to 1 Al (×2); H to 1 Cu"}, "after": {"eV_against_the_top_on_the_structures_mesh": -0.02, "parting_Al1–H16_Å": 3.1, "bonded": "Al to 3 Al and 2 Cu; H to 1 Al (×2); H to 1 Al and 1 Cu"}}, "at_the_top": {"bonds_to_the_slab_Å": {"Al1–Al(s)": [2.59, 2.69, 2.72], "Al1–Cu(s)": [2.63, 2.71], "H15–Al(s)": [1.72], "H16–Cu(s)": [1.57], "H17–Al(s)": [1.72]}, "own_bonds_Å": {"Al1–N6": 2.1, "C2–N6": 1.49, "N6–C7": 1.48, "N6–C11": 1.49, "Al1–H15": 1.84, "Al1–H17": 1.81}, "bader_charge_e": "not given, as its basins were doubtful", "work_function_eV": {"clean": 4.09, "with_it": 2.88}, "d_band_centre_of_the_bonded_atoms_when_clean_eV": -3.68, "largest_move_of_a_slab_atom_Å": 0.27, "wavenumbers_cm-1": "377i 30 57 69 128 182 189 244 265 282 302 309 332 412 419 446 490 636 652 799 977 982 993 1034 1061 1080 1082 1211 1226 1228 1387 1388 1406 1420 1422 1430 1433 1434 1447 1451 1463 1548 2921 2922 2928 3010 3012 3014 3040 3046 3047", "structure_Å": "Al1 0.00 0.00 1.47; C2 -1.05 -0.30 4.14; H3 -0.97 -1.37 3.94; H4 -1.98 0.08 3.70; H5 -1.05 -0.12 5.23; N6 0.11 0.40 3.53; C7 1.37 -0.12 4.10; H8 1.38 0.05 5.19; H9 1.45 -1.20 3.90; H10 2.22 0.39 3.63; C11 0.00 1.86 3.81; H12 0.85 2.38 3.35; H13 -0.93 2.25 3.38; H14 0.01 2.02 4.91; H15 -1.51 1.04 1.58; H16 1.89 1.91 1.40; H17 1.64 -0.77 1.57; Cu(s) 0.03 0.04 -1.24; Al(s) 2.24 -0.45 -0.01; Al(s) -1.43 1.77 0.04; Cu(s) 1.11 1.90 0.04; Al(s) -1.16 -1.97 0.26"}}, "run_times": ["a search for a fragment's poses with the learned potential PET-MAD (132 atoms): 1,808 s on 16 vCPUs (Intel Xeon).", "a search for a step's saddles with the learned potential PET-MAD (132 atoms): 1,509 s on 16 vCPUs (Intel Xeon).", "rev-vdW-DF2 search for a saddle and its ends in our DFT code, with the learned potential PET-MAD choosing the steps, 2 runs (132 atoms): 940 to 949 s each on 16 vCPUs (AMD EPYC, Intel Xeon).", "rev-vdW-DF2 relaxation of a slab in our DFT code (115 atoms): 109 s on 16 vCPUs (Intel Xeon).", "rev-vdW-DF2 single point on a slab in our DFT code, with a search for lower electronic states, 3 runs (115 to 132 atoms): 36 to 521 s each on 16 vCPUs (AMD EPYC).", "r²SCAN+rVV10 single point on a slab in our DFT code, with a search for lower electronic states, 2 runs (115 to 132 atoms): 228 to 476 s each on 16 vCPUs (AMD EPYC, Intel Xeon).", "optB88-vdW single point on a slab in our DFT code, with a search for lower electronic states, 2 runs (115 to 132 atoms): 135 to 212 s each on 16 vCPUs (Intel Xeon).", "RPBE single point on a slab in our DFT code, with a search for lower electronic states, 2 runs (115 to 132 atoms): 85 to 88 s each on 16 vCPUs (AMD EPYC, Intel Xeon).", "searches for saddles and their ends with a learned potential, and not DFT (132 atoms): 23 s on one shared H100.", "rev-vdW-DF2 force constants of an adsorbate by finite differences in our DFT code, 3 runs (132 atoms): 656 to 3,887 s each on 16 vCPUs (AMD EPYC, Intel Xeon)."]}